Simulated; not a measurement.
{"formula": "CH4LiN3", "space_group": "P2_1/c", "property": "shifts of the vibrations at Γ with pressure", "method": {"name": "harmonic modes at Γ, from force constants by displacements in r²SCAN+rVV10, in cells with 2% less and more volume, with the shape and atoms relaxed", "program": "The DFT code, with our own scripts for the modes and their slopes", "known_error": "In our tests on 14 insulators without moments, half of 62 measured slopes, all under 10 cm⁻¹ per GPa, were met within 0.4, and nine in ten within 1.1."}, "notes": ["A Grüneisen parameter is −d ln ν/d ln V, and a slope is that times the frequency over the bulk modulus, both at zero pressure and 0 K.", "In our tests, two codes' Grüneisen parameters differed by up to 0.15 for lines above 170 cm⁻¹, and mostly by up to 0.4 for those from 90 to 150, and none under 90 was compared. For a line near 90 cm⁻¹ that pressure softens fast, they were −5.9 and −4.4.", "Polar modes are taken at their transverse frequencies.", "The cell's angles change too, so the axes' changes needn't add up to the volume's.", "The remaining notes are on the crystal's structure and ground state.", "The gap in r²SCAN+rVV10 is typically 20 to 30% too narrow, by our tests."], "values": {"highest_mode_slope_cm-1_per_GPa": 8.6, "highest_mode_gruneisen_parameter": 0.08, "least_gruneisen_parameter_of_modes_from_50_cm-1": -0.21, "modes": [{"frequency_cm-1": 110, "symmetry": "Au", "allowed_in": "infrared", "gruneisen_parameter": 0.9, "slope_cm-1_per_GPa": 3.1, "kinetic_energy_and_motion": "N 74%; turns CH₄N₃ groups"}, {"frequency_cm-1": 111, "symmetry": "Ag", "allowed_in": "Raman", "gruneisen_parameter": 1.6, "slope_cm-1_per_GPa": 5.3, "kinetic_energy_and_motion": "N 70%, C 15%; shifts CH₄N₃ groups"}, {"frequency_cm-1": 116, "symmetry": "Bu", "allowed_in": "infrared", "gruneisen_parameter": 0.9, "slope_cm-1_per_GPa": 3.2, "kinetic_energy_and_motion": "N 75%; turns CH₄N₃ groups"}, {"frequency_cm-1": 123, "symmetry": "Bg", "allowed_in": "Raman", "gruneisen_parameter": 1.6, "slope_cm-1_per_GPa": 6.0, "kinetic_energy_and_motion": "N 69%, C 18%; shifts CH₄N₃ groups"}, {"frequency_cm-1": 144, "symmetry": "Ag", "allowed_in": "Raman", "gruneisen_parameter": 0.6, "slope_cm-1_per_GPa": 2.7, "kinetic_energy_and_motion": "N 74%, C 15%; shifts CH₄N₃ groups"}, {"frequency_cm-1": 152, "symmetry": "Bg", "allowed_in": "Raman", "gruneisen_parameter": 0.7, "slope_cm-1_per_GPa": 3.3, "kinetic_energy_and_motion": "N 71%, C 19%; shifts CH₄N₃ groups"}, {"frequency_cm-1": 153, "symmetry": "Au", "allowed_in": "infrared", "gruneisen_parameter": 1.2, "slope_cm-1_per_GPa": 5.8, "kinetic_energy_and_motion": "N 70%; shifts CH₄N₃ groups"}, {"frequency_cm-1": 169, "symmetry": "Bu", "allowed_in": "infrared", "gruneisen_parameter": 1.3, "slope_cm-1_per_GPa": 7.0, "kinetic_energy_and_motion": "N 75%; shifts CH₄N₃ groups"}, {"frequency_cm-1": 183, "symmetry": "Bg", "allowed_in": "Raman", "gruneisen_parameter": 0.95, "slope_cm-1_per_GPa": 5.3, "kinetic_energy_and_motion": "N 74%; turns CH₄N₃ groups"}, {"frequency_cm-1": 184, "symmetry": "Ag", "allowed_in": "Raman", "gruneisen_parameter": 0.92, "slope_cm-1_per_GPa": 5.2, "kinetic_energy_and_motion": "N 80%; turns CH₄N₃ groups"}, {"frequency_cm-1": 202, "symmetry": "Ag", "allowed_in": "Raman", "gruneisen_parameter": 1.66, "slope_cm-1_per_GPa": 10.3, "kinetic_energy_and_motion": "N 74%"}, {"frequency_cm-1": 208, "symmetry": "Au", "allowed_in": "infrared", "gruneisen_parameter": 1.05, "slope_cm-1_per_GPa": 6.7, "kinetic_energy_and_motion": "N 70%, C 17%; shifts CH₄N₃ groups"}, {"frequency_cm-1": 208, "symmetry": "Ag", "allowed_in": "Raman", "gruneisen_parameter": 1.27, "slope_cm-1_per_GPa": 8.1, "kinetic_energy_and_motion": "N 72%; shifts CH₄N₃ groups"}, {"frequency_cm-1": 209, "symmetry": "Bg", "allowed_in": "Raman", "gruneisen_parameter": 1.29, "slope_cm-1_per_GPa": 8.3, "kinetic_energy_and_motion": "N 73%; turns CH₄N₃ groups"}, {"frequency_cm-1": 217, "symmetry": "Bg", "allowed_in": "Raman", "gruneisen_parameter": 1.46, "slope_cm-1_per_GPa": 9.7, "kinetic_energy_and_motion": "N 79%"}, {"frequency_cm-1": 221, "symmetry": "Au", "allowed_in": "infrared", "gruneisen_parameter": 1.42, "slope_cm-1_per_GPa": 9.6, "kinetic_energy_and_motion": "N 81%; turns CH₄N₃ groups"}, {"frequency_cm-1": 244, "symmetry": "Bu", "allowed_in": "infrared", "gruneisen_parameter": 0.79, "slope_cm-1_per_GPa": 5.9, "kinetic_energy_and_motion": "N 85%; turns CH₄N₃ groups"}, {"frequency_cm-1": 253, "symmetry": "Bg", "allowed_in": "Raman", "gruneisen_parameter": 1.14, "slope_cm-1_per_GPa": 8.8, "kinetic_energy_and_motion": "N 83%; turns CH₄N₃ groups"}, {"frequency_cm-1": 254, "symmetry": "Ag", "allowed_in": "Raman", "gruneisen_parameter": 0.94, "slope_cm-1_per_GPa": 7.3, "kinetic_energy_and_motion": "N 84%; turns CH₄N₃ groups"}, {"frequency_cm-1": 262, "symmetry": "Au", "allowed_in": "infrared", "gruneisen_parameter": 1.41, "slope_cm-1_per_GPa": 11.4, "kinetic_energy_and_motion": "N 80%; turns CH₄N₃ groups"}, {"frequency_cm-1": 274, "symmetry": "Bu", "allowed_in": "infrared", "gruneisen_parameter": 1.13, "slope_cm-1_per_GPa": 9.5, "kinetic_energy_and_motion": "N 87%; turns CH₄N₃ groups"}, {"frequency_cm-1": 383, "symmetry": "Ag", "allowed_in": "Raman", "gruneisen_parameter": 1.07, "slope_cm-1_per_GPa": 12.6, "kinetic_energy_and_motion": "Li 86%"}, {"frequency_cm-1": 395, "symmetry": "Bg", "allowed_in": "Raman", "gruneisen_parameter": 1.03, "slope_cm-1_per_GPa": 12.5, "kinetic_energy_and_motion": "Li 87%"}, {"frequency_cm-1": 405, "symmetry": "Bu", "allowed_in": "infrared", "gruneisen_parameter": 0.97, "slope_cm-1_per_GPa": 12.1, "kinetic_energy_and_motion": "Li 82%"}, {"frequency_cm-1": 414, "symmetry": "Au", "allowed_in": "infrared", "gruneisen_parameter": 0.91, "slope_cm-1_per_GPa": 11.6, "kinetic_energy_and_motion": "Li 85%"}, {"frequency_cm-1": 419, "symmetry": "Bg", "allowed_in": "Raman", "gruneisen_parameter": 1.23, "slope_cm-1_per_GPa": 15.8, "kinetic_energy_and_motion": "Li 80%, N 16%"}, {"frequency_cm-1": 420, "symmetry": "Ag", "allowed_in": "Raman", "gruneisen_parameter": 1.3, "slope_cm-1_per_GPa": 16.8, "kinetic_energy_and_motion": "Li 84%"}, {"frequency_cm-1": 421, "symmetry": "Bu", "allowed_in": "infrared", "gruneisen_parameter": 0.94, "slope_cm-1_per_GPa": 12.1, "kinetic_energy_and_motion": "Li 86%"}, {"frequency_cm-1": 424, "symmetry": "Au", "allowed_in": "infrared", "gruneisen_parameter": 1.2, "slope_cm-1_per_GPa": 15.6, "kinetic_energy_and_motion": "Li 80%, N 17%"}, {"frequency_cm-1": 460, "symmetry": "Bu", "allowed_in": "infrared", "gruneisen_parameter": 1.21, "slope_cm-1_per_GPa": 17.1, "kinetic_energy_and_motion": "Li 82%"}, {"frequency_cm-1": 471, "symmetry": "Au", "allowed_in": "infrared", "gruneisen_parameter": 0.97, "slope_cm-1_per_GPa": 14.0, "kinetic_energy_and_motion": "Li 73%, N 20%"}, {"frequency_cm-1": 498, "symmetry": "Ag", "allowed_in": "Raman", "gruneisen_parameter": 0.93, "slope_cm-1_per_GPa": 14.2, "kinetic_energy_and_motion": "Li 80%"}, {"frequency_cm-1": 510, "symmetry": "Bg", "allowed_in": "Raman", "gruneisen_parameter": 0.91, "slope_cm-1_per_GPa": 14.3, "kinetic_energy_and_motion": "Li 71%, H 16%"}, {"frequency_cm-1": 581, "symmetry": "Bu", "allowed_in": "infrared", "gruneisen_parameter": 0.22, "slope_cm-1_per_GPa": 3.9, "kinetic_energy_and_motion": "H 75%, N 21%; bends CH₄N₃ groups"}, {"frequency_cm-1": 586, "symmetry": "Au", "allowed_in": "infrared", "gruneisen_parameter": 0.24, "slope_cm-1_per_GPa": 4.4, "kinetic_energy_and_motion": "N 62%, H 26%; bends CH₄N₃ groups"}, {"frequency_cm-1": 588, "symmetry": "Ag", "allowed_in": "Raman", "gruneisen_parameter": 0.36, "slope_cm-1_per_GPa": 6.6, "kinetic_energy_and_motion": "N 53%, H 36%; bends CH₄N₃ groups"}, {"frequency_cm-1": 590, "symmetry": "Bg", "allowed_in": "Raman", "gruneisen_parameter": 0.34, "slope_cm-1_per_GPa": 6.1, "kinetic_energy_and_motion": "H 57%, N 27%; bends CH₄N₃ groups"}, {"frequency_cm-1": 592, "symmetry": "Bg", "allowed_in": "Raman", "gruneisen_parameter": 0.34, "slope_cm-1_per_GPa": 6.2, "kinetic_energy_and_motion": "N 53%, H 28%; bends CH₄N₃ groups"}, {"frequency_cm-1": 602, "symmetry": "Bu", "allowed_in": "infrared", "gruneisen_parameter": 0.37, "slope_cm-1_per_GPa": 6.9, "kinetic_energy_and_motion": "N 62%, H 30%; bends CH₄N₃ groups"}, {"frequency_cm-1": 631, "symmetry": "Bu", "allowed_in": "infrared", "gruneisen_parameter": 0.2, "slope_cm-1_per_GPa": 3.9, "kinetic_energy_and_motion": "N 60%, H 31%; bends CH₄N₃ groups"}, {"frequency_cm-1": 632, "symmetry": "Ag", "allowed_in": "Raman", "gruneisen_parameter": 0.3, "slope_cm-1_per_GPa": 5.7, "kinetic_energy_and_motion": "N 60%, H 26%; bends CH₄N₃ groups"}, {"frequency_cm-1": 636, "symmetry": "Bg", "allowed_in": "Raman", "gruneisen_parameter": 0.21, "slope_cm-1_per_GPa": 4.1, "kinetic_energy_and_motion": "N 57%, H 37%; bends CH₄N₃ groups"}, {"frequency_cm-1": 640, "symmetry": "Au", "allowed_in": "infrared", "gruneisen_parameter": 0.29, "slope_cm-1_per_GPa": 5.7, "kinetic_energy_and_motion": "N 65%, H 22%; bends CH₄N₃ groups"}, {"frequency_cm-1": 661, "symmetry": "Au", "allowed_in": "infrared", "gruneisen_parameter": 0.13, "slope_cm-1_per_GPa": 2.7, "kinetic_energy_and_motion": "H 89%; bends CH₄N₃ groups"}, {"frequency_cm-1": 673, "symmetry": "Ag", "allowed_in": "Raman", "gruneisen_parameter": 0.15, "slope_cm-1_per_GPa": 3.0, "kinetic_energy_and_motion": "H 86%; bends CH₄N₃ groups"}, {"frequency_cm-1": 715, "symmetry": "Ag", "allowed_in": "Raman", "gruneisen_parameter": 0.42, "slope_cm-1_per_GPa": 9.3, "kinetic_energy_and_motion": "H 69%, N 21%; bends CH₄N₃ groups"}, {"frequency_cm-1": 721, "symmetry": "Au", "allowed_in": "infrared", "gruneisen_parameter": 0.54, "slope_cm-1_per_GPa": 11.9, "kinetic_energy_and_motion": "H 87%; bends CH₄N₃ groups"}, {"frequency_cm-1": 757, "symmetry": "Ag", "allowed_in": "Raman", "gruneisen_parameter": 0.25, "slope_cm-1_per_GPa": 5.8, "kinetic_energy_and_motion": "C 52%, H 32%; bends CH₄N₃ groups"}, {"frequency_cm-1": 761, "symmetry": "Au", "allowed_in": "infrared", "gruneisen_parameter": 0.11, "slope_cm-1_per_GPa": 2.6, "kinetic_energy_and_motion": "C 69%, N 20%; bends CH₄N₃ groups"}, {"frequency_cm-1": 765, "symmetry": "Bg", "allowed_in": "Raman", "gruneisen_parameter": 0.13, "slope_cm-1_per_GPa": 3.0, "kinetic_energy_and_motion": "C 65%, N 19%, H 15%; bends CH₄N₃ groups"}, {"frequency_cm-1": 768, "symmetry": "Bu", "allowed_in": "infrared", "gruneisen_parameter": 0.22, "slope_cm-1_per_GPa": 5.1, "kinetic_energy_and_motion": "C 63%, H 21%, N 16%; bends CH₄N₃ groups"}, {"frequency_cm-1": 809, "symmetry": "Bg", "allowed_in": "Raman", "gruneisen_parameter": 0.5, "slope_cm-1_per_GPa": 12.3, "kinetic_energy_and_motion": "H 88%; bends CH₄N₃ groups"}, {"frequency_cm-1": 822, "symmetry": "Bu", "allowed_in": "infrared", "gruneisen_parameter": 0.57, "slope_cm-1_per_GPa": 14.4, "kinetic_energy_and_motion": "H 94%; bends CH₄N₃ groups"}, {"frequency_cm-1": 824, "symmetry": "Ag", "allowed_in": "Raman", "gruneisen_parameter": 0.2, "slope_cm-1_per_GPa": 5.0, "kinetic_energy_and_motion": "H 71%; bends CH₄N₃ groups"}, {"frequency_cm-1": 825, "symmetry": "Au", "allowed_in": "infrared", "gruneisen_parameter": 0.34, "slope_cm-1_per_GPa": 8.7, "kinetic_energy_and_motion": "H 85%; bends CH₄N₃ groups"}, {"frequency_cm-1": 840, "symmetry": "Bu", "allowed_in": "infrared", "gruneisen_parameter": 0.21, "slope_cm-1_per_GPa": 5.4, "kinetic_energy_and_motion": "H 71%, N 17%; bends CH₄N₃ groups"}, {"frequency_cm-1": 856, "symmetry": "Bg", "allowed_in": "Raman", "gruneisen_parameter": 0.22, "slope_cm-1_per_GPa": 5.8, "kinetic_energy_and_motion": "H 84%; bends CH₄N₃ groups"}, {"frequency_cm-1": 893, "symmetry": "Ag", "allowed_in": "Raman", "gruneisen_parameter": 0.12, "slope_cm-1_per_GPa": 3.3, "kinetic_energy_and_motion": "H 67%, N 25%; bends CH₄N₃ groups"}, {"frequency_cm-1": 903, "symmetry": "Bg", "allowed_in": "Raman", "gruneisen_parameter": 0.11, "slope_cm-1_per_GPa": 3.0, "kinetic_energy_and_motion": "H 66%, N 26%; bends CH₄N₃ groups"}, {"frequency_cm-1": 939, "symmetry": "Bu", "allowed_in": "infrared", "gruneisen_parameter": 0.27, "slope_cm-1_per_GPa": 7.8, "kinetic_energy_and_motion": "H 49%, N 46%"}, {"frequency_cm-1": 955, "symmetry": "Au", "allowed_in": "infrared", "gruneisen_parameter": 0.26, "slope_cm-1_per_GPa": 7.7, "kinetic_energy_and_motion": "H 50%, N 42%"}, {"frequency_cm-1": 987, "symmetry": "Bg", "allowed_in": "Raman", "gruneisen_parameter": 0.19, "slope_cm-1_per_GPa": 5.7, "kinetic_energy_and_motion": "N 67%, H 29%; stretches C–N symmetrically"}, {"frequency_cm-1": 996, "symmetry": "Au", "allowed_in": "infrared", "gruneisen_parameter": 0.17, "slope_cm-1_per_GPa": 5.2, "kinetic_energy_and_motion": "N 50%, H 46%"}, {"frequency_cm-1": 997, "symmetry": "Ag", "allowed_in": "Raman", "gruneisen_parameter": 0.2, "slope_cm-1_per_GPa": 6.2, "kinetic_energy_and_motion": "N 70%, H 26%; stretches C–N symmetrically"}, {"frequency_cm-1": 1013, "symmetry": "Bu", "allowed_in": "infrared", "gruneisen_parameter": 0.21, "slope_cm-1_per_GPa": 6.4, "kinetic_energy_and_motion": "H 53%, N 44%; bends CH₄N₃ groups"}, {"frequency_cm-1": 1187, "symmetry": "Bu", "allowed_in": "infrared", "gruneisen_parameter": 0.09, "slope_cm-1_per_GPa": 3.3, "kinetic_energy_and_motion": "H 67%, N 21%; bends CH₄N₃ groups"}, {"frequency_cm-1": 1190, "symmetry": "Ag", "allowed_in": "Raman", "gruneisen_parameter": 0.08, "slope_cm-1_per_GPa": 2.8, "kinetic_energy_and_motion": "H 79%; bends CH₄N₃ groups"}, {"frequency_cm-1": 1202, "symmetry": "Bg", "allowed_in": "Raman", "gruneisen_parameter": 0.11, "slope_cm-1_per_GPa": 4.2, "kinetic_energy_and_motion": "H 62%, N 24%; bends CH₄N₃ groups"}, {"frequency_cm-1": 1213, "symmetry": "Au", "allowed_in": "infrared", "gruneisen_parameter": 0.12, "slope_cm-1_per_GPa": 4.5, "kinetic_energy_and_motion": "H 77%; bends CH₄N₃ groups"}, {"frequency_cm-1": 1235, "symmetry": "Bg", "allowed_in": "Raman", "gruneisen_parameter": 0.13, "slope_cm-1_per_GPa": 5.0, "kinetic_energy_and_motion": "H 65%, N 28%; bends CH₄N₃ groups"}, {"frequency_cm-1": 1240, "symmetry": "Bu", "allowed_in": "infrared", "gruneisen_parameter": 0.18, "slope_cm-1_per_GPa": 6.7, "kinetic_energy_and_motion": "H 64%, N 29%; bends CH₄N₃ groups"}, {"frequency_cm-1": 1245, "symmetry": "Ag", "allowed_in": "Raman", "gruneisen_parameter": 0.06, "slope_cm-1_per_GPa": 2.3, "kinetic_energy_and_motion": "H 61%, N 31%; bends CH₄N₃ groups"}, {"frequency_cm-1": 1248, "symmetry": "Au", "allowed_in": "infrared", "gruneisen_parameter": 0.13, "slope_cm-1_per_GPa": 4.9, "kinetic_energy_and_motion": "H 63%, N 27%; bends CH₄N₃ groups"}, {"frequency_cm-1": 1266, "symmetry": "Au", "allowed_in": "infrared", "gruneisen_parameter": 0.1, "slope_cm-1_per_GPa": 3.8, "kinetic_energy_and_motion": "H 66%, N 29%; bends CH₄N₃ groups"}, {"frequency_cm-1": 1276, "symmetry": "Bu", "allowed_in": "infrared", "gruneisen_parameter": 0.05, "slope_cm-1_per_GPa": 1.9, "kinetic_energy_and_motion": "H 67%, N 26%; bends CH₄N₃ groups"}, {"frequency_cm-1": 1284, "symmetry": "Ag", "allowed_in": "Raman", "gruneisen_parameter": 0.15, "slope_cm-1_per_GPa": 6.0, "kinetic_energy_and_motion": "H 67%, N 25%; bends CH₄N₃ groups"}, {"frequency_cm-1": 1288, "symmetry": "Bg", "allowed_in": "Raman", "gruneisen_parameter": 0.04, "slope_cm-1_per_GPa": 1.5, "kinetic_energy_and_motion": "H 80%, N 20%; bends CH₄N₃ groups"}, {"frequency_cm-1": 1456, "symmetry": "Ag", "allowed_in": "Raman", "gruneisen_parameter": 0.07, "slope_cm-1_per_GPa": 2.9, "kinetic_energy_and_motion": "C 49%, H 34%, N 18%; stretches C–N antisymmetrically"}, {"frequency_cm-1": 1468, "symmetry": "Au", "allowed_in": "infrared", "gruneisen_parameter": 0.06, "slope_cm-1_per_GPa": 2.9, "kinetic_energy_and_motion": "C 50%, H 31%, N 19%; stretches C–N antisymmetrically"}, {"frequency_cm-1": 1488, "symmetry": "Bu", "allowed_in": "infrared", "gruneisen_parameter": 0.12, "slope_cm-1_per_GPa": 5.4, "kinetic_energy_and_motion": "C 48%, H 37%"}, {"frequency_cm-1": 1514, "symmetry": "Bg", "allowed_in": "Raman", "gruneisen_parameter": 0.12, "slope_cm-1_per_GPa": 5.6, "kinetic_energy_and_motion": "C 47%, H 39%"}, {"frequency_cm-1": 1584, "symmetry": "Au", "allowed_in": "infrared", "gruneisen_parameter": 0.11, "slope_cm-1_per_GPa": 5.3, "kinetic_energy_and_motion": "C 60%, H 22%, N 18%; stretches C–N antisymmetrically"}, {"frequency_cm-1": 1588, "symmetry": "Ag", "allowed_in": "Raman", "gruneisen_parameter": 0.1, "slope_cm-1_per_GPa": 4.9, "kinetic_energy_and_motion": "C 62%, N 20%, H 18%; stretches C–N antisymmetrically"}, {"frequency_cm-1": 1589, "symmetry": "Bu", "allowed_in": "infrared", "gruneisen_parameter": 0.09, "slope_cm-1_per_GPa": 4.2, "kinetic_energy_and_motion": "C 60%, H 21%, N 19%; stretches C–N antisymmetrically"}, {"frequency_cm-1": 1620, "symmetry": "Bg", "allowed_in": "Raman", "gruneisen_parameter": 0.1, "slope_cm-1_per_GPa": 4.7, "kinetic_energy_and_motion": "C 61%, N 22%, H 16%; stretches C–N antisymmetrically"}, {"frequency_cm-1": 1645, "symmetry": "Au", "allowed_in": "infrared", "gruneisen_parameter": 0.01, "slope_cm-1_per_GPa": 0.5, "kinetic_energy_and_motion": "H 89%; bends CH₄N₃ groups"}, {"frequency_cm-1": 1647, "symmetry": "Bu", "allowed_in": "infrared", "gruneisen_parameter": 0.01, "slope_cm-1_per_GPa": 0.4, "kinetic_energy_and_motion": "H 90%; bends CH₄N₃ groups"}, {"frequency_cm-1": 1704, "symmetry": "Bg", "allowed_in": "Raman", "gruneisen_parameter": 0.11, "slope_cm-1_per_GPa": 5.6, "kinetic_energy_and_motion": "H 86%; bends CH₄N₃ groups"}, {"frequency_cm-1": 1704, "symmetry": "Ag", "allowed_in": "Raman", "gruneisen_parameter": 0.11, "slope_cm-1_per_GPa": 5.7, "kinetic_energy_and_motion": "H 91%; bends CH₄N₃ groups"}, {"frequency_cm-1": 3155, "symmetry": "Bu", "allowed_in": "infrared", "gruneisen_parameter": -0.21, "slope_cm-1_per_GPa": -20.4, "kinetic_energy_and_motion": "H 94%; stretches N–H"}, {"frequency_cm-1": 3162, "symmetry": "Ag", "allowed_in": "Raman", "gruneisen_parameter": -0.2, "slope_cm-1_per_GPa": -19.3, "kinetic_energy_and_motion": "H 94%; stretches N–H"}, {"frequency_cm-1": 3186, "symmetry": "Bg", "allowed_in": "Raman", "gruneisen_parameter": -0.18, "slope_cm-1_per_GPa": -17.3, "kinetic_energy_and_motion": "H 93%; stretches N–H"}, {"frequency_cm-1": 3187, "symmetry": "Au", "allowed_in": "infrared", "gruneisen_parameter": -0.18, "slope_cm-1_per_GPa": -17.3, "kinetic_energy_and_motion": "H 94%; stretches N–H"}, {"frequency_cm-1": 3399, "symmetry": "Ag", "allowed_in": "Raman", "gruneisen_parameter": -0.17, "slope_cm-1_per_GPa": -18.0, "kinetic_energy_and_motion": "H 92%; stretches N–H"}, {"frequency_cm-1": 3403, "symmetry": "Bg", "allowed_in": "Raman", "gruneisen_parameter": -0.16, "slope_cm-1_per_GPa": -16.8, "kinetic_energy_and_motion": "H 93%; stretches N–H"}, {"frequency_cm-1": 3410, "symmetry": "Au", "allowed_in": "infrared", "gruneisen_parameter": -0.15, "slope_cm-1_per_GPa": -15.9, "kinetic_energy_and_motion": "H 92%; stretches N–H"}, {"frequency_cm-1": 3417, "symmetry": "Bu", "allowed_in": "infrared", "gruneisen_parameter": -0.14, "slope_cm-1_per_GPa": -14.7, "kinetic_energy_and_motion": "H 92%; stretches N–H"}, {"frequency_cm-1": 3445, "symmetry": "Ag", "allowed_in": "Raman", "gruneisen_parameter": 0.03, "slope_cm-1_per_GPa": 3.6, "kinetic_energy_and_motion": "H 94%; stretches N–H"}, {"frequency_cm-1": 3445, "symmetry": "Au", "allowed_in": "infrared", "gruneisen_parameter": 0.03, "slope_cm-1_per_GPa": 3.5, "kinetic_energy_and_motion": "H 94%; stretches N–H"}, {"frequency_cm-1": 3447, "symmetry": "Bu", "allowed_in": "infrared", "gruneisen_parameter": 0.03, "slope_cm-1_per_GPa": 3.6, "kinetic_energy_and_motion": "H 94%; stretches N–H"}, {"frequency_cm-1": 3447, "symmetry": "Bg", "allowed_in": "Raman", "gruneisen_parameter": 0.03, "slope_cm-1_per_GPa": 3.7, "kinetic_energy_and_motion": "H 94%; stretches N–H"}, {"frequency_cm-1": 3468, "symmetry": "Au", "allowed_in": "infrared", "gruneisen_parameter": 0.08, "slope_cm-1_per_GPa": 8.2, "kinetic_energy_and_motion": "H 94%; stretches N–H"}, {"frequency_cm-1": 3468, "symmetry": "Ag", "allowed_in": "Raman", "gruneisen_parameter": 0.08, "slope_cm-1_per_GPa": 8.3, "kinetic_energy_and_motion": "H 94%; stretches N–H"}, {"frequency_cm-1": 3470, "symmetry": "Bu", "allowed_in": "infrared", "gruneisen_parameter": 0.08, "slope_cm-1_per_GPa": 8.6, "kinetic_energy_and_motion": "H 94%; stretches N–H"}, {"frequency_cm-1": 3471, "symmetry": "Bg", "allowed_in": "Raman", "gruneisen_parameter": 0.08, "slope_cm-1_per_GPa": 8.6, "kinetic_energy_and_motion": "H 94%; stretches N–H"}], "bulk_modulus_GPa": 33, "percent_change_of_axes_for_1_percent_of_volume": {"a": 0.44, "b": 0.37, "c": 0.2}}, "structure": {"cell": {"a": 7.145, "b": 4.473, "c": 8.98, "beta": 102.9}, "sites": [["Li", "4e", 0.1498, 0.1202, 0.4806], ["C", "4e", 0.2502, 0.6297, 0.699], ["N", "4e", 0.1184, 0.6593, 0.1554], ["N", "4e", 0.3136, 0.0131, 0.0803], ["N", "4e", 0.3194, 0.5487, 0.8437], ["H", "4e", 0.0889, 0.565, 0.251], ["H", "4e", 0.3163, 0.631, 0.4912], ["H", "4e", 0.4244, 0.1075, 0.3493], ["H", "4e", 0.4389, 0.1284, 0.1151]], "relaxed_in": "r²SCAN+rVV10", "starting_structure": "a measured one from the Crystallography Open Database"}, "ground_state": {"method": "r²SCAN+rVV10", "program": "dft", "energy_above_hull_meV_per_atom": 10, "magnetic_order": "none"}, "notes_on_the_results": {"notes": ["A separate calculation of its harmonic spectrum, by frozen waves, found no imaginary mode at its own wavevectors."]}, "run_times": {"this_property": ["r²SCAN+rVV10 relaxation in a fixed cell, 7 runs (36 atoms, 144 k-points): from 7 s (1 step) to 30 s (6 steps) on 16 vCPUs (AMD EPYC), summing to 2.4 min.", "r²SCAN+rVV10 finite-difference Γ-point phonons with their ground state, 3 runs (36 atoms, 36 k-points): 2.4 to 5.8 min each on 16 vCPUs, summing to 13 min.", "Together these used 4.0 vCPU-hours."]}}